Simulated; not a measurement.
{"formula": "Ti2Pd2In", "space_group": "P4/mbm", "property": "electric field gradients and quadrupole couplings", "method": {"name": "r²SCAN", "program": "our DFT code", "known_error": "In our tests on 74 crystals, none a known magnet or with a U, 83 quadrupole couplings lay typically 10% from the measured ones, but small ones can be far off, and in four salts with nearly degenerate d orbitals Fe's Mössbauer splittings were mostly 1.6 to 3 times too large."}, "notes": ["The gradients are for atoms at rest. Vzz is the tensor's principal value of largest size. A coupling is the size of eQVzz/h, for the isotope's tabulated quadrupole moment Q (Stone, IAEA, INDC(NDS)-0833, 2021).", "Spin–orbit coupling is left out, which can move the gradients at and beside In. In our tests it moved some heavy elements' by next to nothing, and Bi's in Bi₂Se₃ by over half.", "The gradient at Pd is what is left of large parts that cancel. In our repeats of gradients over 0.3 × 10²¹ V/m² that passed our other checks, our DFT code's and VASP's sizes differed by over a quarter at 3 of 36 sites of Pd and 12 of 55 of Pt.", "The gradients are those of the magnetic state, whose order, uneven filling of the orbitals or slight distortion can give a site a gradient or an asymmetry that the structure's symmetry forbids. Where it makes a site's atoms differ, the largest is given. An NQR line leaves out the hyperfine field of that order, which would split it."], "caution": "Some of these results are doubtful; see the notes after them.", "values": {"sites": {"Ti": {"Vzz_1e21_V_per_m2": 3.17, "asymmetry": 0.49, "isotope": "49Ti", "quadrupole_coupling_size_MHz": 18.9, "highest_NQR_line_MHz": 3.95}, "Pd": {"Vzz_1e21_V_per_m2": 5.88, "asymmetry": 0.79, "isotope": "105Pd", "quadrupole_coupling_size_MHz": 93.8, "highest_NQR_line_MHz": 25.7}, "In": {"Vzz_1e21_V_per_m2": 8.76, "asymmetry": 0.0, "Vzz_axis": "along c (towards a neighbouring In)", "isotope": "115In", "quadrupole_coupling_size_MHz": 163, "highest_NQR_line_MHz": 27.2}}}, "structure": {"cell": {"a": 7.343, "c": 3.141}, "sites": [["Ti", "4g", 0.1673, 0.6673, 0], ["Pd", "4h", 0.3701, 0.8701, 0.5], ["In", "2b", 0, 0, 0.5]], "relaxed_in": "r²SCAN", "starting_structure": "a calculated one from the Alexandria database"}, "ground_state": {"method": "r²SCAN", "program": "our DFT code", "energy_above_hull_meV_per_atom": 7, "magnetic_order": "ferromagnetic", "kind_of_order_is_decided_in_this_method": false}, "notes_on_the_results": {"notes": ["By Löwdin's projections, In's p orbital along the axis of Vzz holds 0.75 electrons, and the two across it 0.94 each on average. These counts move charge from anions to cations, so they compare only between sites with like neighbours, and to about 0.03 electron. In our tests an imbalance of under 0.2 electron followed the gradient poorly.", "At Ti and Pd, a coarser mesh of k-points may change the gradient by up to a quarter, or by 0.04 × 10²¹ V/m² where it is small.", "The remaining notes are on the crystal's structure and ground state.", "The crystal lies 7 meV per atom above another structure of this formula, one built by analogy with a form of Ti₂Ni₂In, in space group P4_2/mnm.", "The magnetic order is undecided, since the lowest states are too close to rank with confidence. DFT often gives a metal weak moments that the real one lacks, so this one's may not be real."]}, "run_times": {"this_property": ["Our DFT code, r²SCAN single point with electric field gradients, 2 runs (10 atoms, spin-polarised): 44 s (1,008 k-points) and 88 s (2,304 k-points) on 16 vCPUs (AMD EPYC).", "Our DFT code, r²SCAN single point (10 atoms, 512 k-points, spin-polarised): 84 s on 4 vCPUs (AMD EPYC).", "Together these used 41 vCPU-minutes."]}}